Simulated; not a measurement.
{"formula": "Hf5Ru4Ir", "space_group": "P4/mmm", "property": "relaxed structure and formation energy", "method": {"name": "r²SCAN", "program": "dft", "known_error": "On alloys and other crystals with few anions or none in our tests, it missed measured formation enthalpies by 0.05 eV per atom and volumes by 1.5% on average. Its competing phases and elements may have used any of our builds. Put on one zero, their energies agreed within 0.13 meV per atom in nine of ten, but about one magnetic run in fifty ended in another state."}, "notes": ["A learned potential took the relaxation's first steps, and DFT finished it. No distortion of lower symmetry was looked for, except any that an order of spins or orbitals brings, so the crystal may be unstable against one.", "The values with spin–orbit coupling rest on a further run, with no atom moved. All the others leave it out.", "The hull is built from a list of measured and predicted phases of these elements, in the same method. Most of those were relaxed by a learned potential and then loosely by DFT, which in a few left the potential's cell as it was.", "In our tests the cohesive energies of 22 transition metals missed by 0.4 eV per atom on average, and a compound carries its elements' errors in proportion.", "The states at the Fermi level are averaged over about 0.1 eV.", "A label such as Hf1 counts that element's sites, in the structure's order.", "The formation energy is relative to hcp Hf, hcp Ru and fcc Ir.", "Our list of phases has no other structure of this formula, so none was compared."], "values": {"formation_energy_eV_per_atom": -0.88, "energy_above_hull_meV_per_atom": 22, "cohesive_energy_eV_per_atom": 7.29, "band_gap_eV": 0.0, "states_at_fermi_level_per_eV_per_atom": 0.3, "unenhanced_sommerfeld_coefficient_mJ_per_K2_per_mol_of_atoms": 0.72, "density_g_per_cm3": 14.58, "volume_Å3_per_atom": 16.95, "magnetic_order": "none", "formation_energy_with_spin_orbit_eV_per_atom": -0.89, "band_gap_with_spin_orbit_eV": 0.0, "states_at_fermi_level_with_spin_orbit_per_eV_per_atom": 0.3, "dimensions_of_bonding": 3, "is_polar": false, "nearest_neighbours_Å": {"Hf–Ru": 2.79, "Hf–Ir": 2.81}, "neighbours": {"Hf1": "8 Ru at 2.81 Å and 6 Hf (2 at 3.21 and 4 at 3.25 Å)", "Hf2": "8 Ru (4 at 2.80 and 4 at 2.81 Å) and 6 Hf (2 at 3.21 and 4 at 3.25 Å)", "Hf3": "4 Ru at 2.79 Å, 4 Ir at 2.81 Å and 6 Hf (1 at 3.21, 1 at 3.24 and 4 at 3.25 Å)", "Ru1": "8 Hf (4 at 2.80 and 4 at 2.81 Å) and 6 Ru (2 at 3.22 and 4 at 3.25 Å)", "Ru2": "8 Hf (4 at 2.79 and 4 at 2.81 Å), 1 Ir at 3.20 Å and 5 Ru (1 at 3.22 and 4 at 3.25 Å)", "Ir": "8 Hf at 2.81 Å, 2 Ru at 3.20 Å and 4 Ir at 3.25 Å"}, "lowest_mixture_of_other_formulas": [{"formula": "HfRu", "space_group": "Pm-3m", "share_of_atoms": 0.8, "formation_energy_eV_per_atom": -0.864, "structure_is_from": "the Materials Project"}, {"formula": "HfIr", "space_group": "Cmcm", "share_of_atoms": 0.2, "formation_energy_eV_per_atom": -1.053, "structure_is_by_analogy": true}], "energy_above_that_mixture_meV_per_atom": 22}, "structure": {"cell": {"a": 3.247, "c": 16.076}, "sites": [["Hf", "1a", 0, 0, 0], ["Hf", "2g", 0, 0, 0.1997], ["Hf", "2g", 0, 0, 0.3994], ["Ru", "2h", 0.5, 0.5, 0.1003], ["Ru", "2h", 0.5, 0.5, 0.3008], ["Ir", "1d", 0.5, 0.5, 0.5]], "relaxed_in": "r²SCAN", "before_relaxation": {"source": "a calculated one from the Alexandria database", "space_group": "P4/mmm", "cell": {"a": 3.261, "c": 16.123}, "sites": [["Hf", "1a", 0, 0, 0], ["Hf", "2g", 0, 0, 0.1997], ["Hf", "2g", 0, 0, 0.3993], ["Ru", "2h", 0.5, 0.5, 0.1002], ["Ru", "2h", 0.5, 0.5, 0.3007], ["Ir", "1d", 0.5, 0.5, 0.5]]}}, "notes_on_the_results": {"notes": ["No lower state came from starting with parallel or opposed spins. The first, coarse run had moments, which died in the relaxation."]}, "run_times": {"relaxation_and_ground_state": ["The learned potential PET-MAD, first guess at the structure, which DFT may not use (10 atoms): 12 s on 4 vCPUs (AMD EPYC).", "r²SCAN single point, 6 runs (10 atoms): from 10 s (50 k-points, spin-polarised) to 21 s (256 k-points, spin-polarised, light settings) on 4 vCPUs (AMD EPYC), summing to 93 s.", "r²SCAN single point, 4 runs (20 atoms, 128 k-points, spin-polarised, light settings): 13 to 16 s each on 16 vCPUs (AMD EPYC), summing to 56 s.", "r²SCAN relaxation, 3 runs (10 atoms): from 15 s (484 k-points, 4 steps) to 25 s (256 k-points, spin-polarised, 5 steps) on 16 vCPUs (AMD EPYC), summing to 56 s.", "r²SCAN single point with band energies (10 atoms, 288 k-points, bands at 141 k-points): 14 s on 16 vCPUs (AMD EPYC).", "r²SCAN single point with density of states (10 atoms, 100 k-points, 800-point k-mesh for the density of states): 17 s on 4 vCPUs (AMD EPYC).", "r²SCAN+SOC single point with density of states (10 atoms, 100 k-points, 800-point k-mesh for the density of states): 21 s on 16 vCPUs (AMD EPYC).", "Together these used 47 vCPU-minutes."]}}